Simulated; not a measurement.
{"formula": "LuSeBr", "space_group": "Pmmn", "property": "Bader charges", "method": {"name": "r²SCAN+rVV10, with Bader's analysis of the density", "program": "our DFT code", "known_error": "In our tests on over 100 crystals, our DFT code's and VASP's mean charges of an element differed by 0.01 e in the median, and by about 0.3 e at most, in perchlorates, where our DFT code's match a calculation with all the electrons."}, "notes": ["A Bader charge is not an oxidation state: in a salt it's usually smaller, and in an alloy it also counts how the atoms share the space.", "Our own script averages the atoms' charges, and gives any maximum of the density on a bond between two like atoms of a non-metal or metalloid to those atoms.", "The remaining notes are on the crystal's structure and ground state.", "The gap in r²SCAN+rVV10 is typically 20 to 30% too narrow, by our tests."], "structure": {"origin_choice": 2, "cell": {"a": 3.986, "b": 5.524, "c": 7.901}, "sites": [["Lu", "2a", 0.25, 0.25, 0.1399], ["Se", "2b", 0.25, 0.75, 0.109], ["Br", "2b", 0.25, 0.75, 0.6207]], "relaxed_in": "r²SCAN+rVV10", "starting_structure": "a calculated one from the Alexandria database"}, "values": {"mean_charges_e": {"Lu": 1.97, "Se": -1.28, "Br": -0.69}, "mean_basin_volumes_Å3": {"Lu": 14.3, "Se": 34.4, "Br": 38.1}}, "ground_state": {"method": "r²SCAN+rVV10", "program": "our DFT code", "energy_above_hull_meV_per_atom": 0, "magnetic_order": "none"}, "run_times": {"this_property": ["Our DFT code, r²SCAN+rVV10 single point with Bader charges (6 atoms, 210 k-points): 29 s on 4 vCPUs (Intel Xeon)."]}}